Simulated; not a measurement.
{"formula": "CeGa2", "space_group": "P6/mmm", "property": "a calculation that gave no result", "of": {"calculation": "magnetocrystalline anisotropy", "settings": {"functional": "r2SCAN", "self-consistent": false}}, "method": {"name": "magnetocrystalline anisotropy, for the crystal as relaxed in r²SCAN", "program": "dft"}, "notes": ["The remaining notes are on the crystal's structure and ground state.", "A real form can lie above another if it is made at high pressure or temperature. DFT can also misrank two forms, as r²SCAN puts rutile above anatase, and hcp Co above bcc.", "r²SCAN leaves the 4f electron of trivalent Ce at the Fermi level, which can make an insulator a metal. A partly filled 4f shell has several states in r²SCAN, and a calculation can end in one that is up to 0.1 eV per atom above the lowest.", "r²SCAN can give a metal moments that are too large, or that the real one lacks, and can choose the wrong order."], "structure": {"cell": {"a": 4.254, "c": 4.334}, "sites": [["Ce", "1a", 0, 0, 0], ["Ga", "2d", "1/3", "2/3", 0.5]], "relaxed_in": "r²SCAN", "starting_structure": "a calculated one from the Materials Project"}, "ground_state": {"method": "r²SCAN", "program": "dft", "energy_above_hull_meV_per_atom": 11, "magnetic_order": "ferromagnetic"}, "notes_on_the_results": {"notes": ["The anisotropy is not settled, since the spins' response to spin–orbit coupling could not be solved.", "The remaining notes are on the crystal's structure and ground state.", "The crystal lies 11 meV per atom above another structure of this formula, one built by analogy with a form of ThGa₂, in space group I4_1/amd."]}, "run_times": {"this_calculation": ["r²SCAN single point with force-theorem magnetic anisotropy, stopped by an error (3 atoms, 9×9×9 k-mesh, spin-polarised): 13 s on 16 vCPUs (AMD EPYC)."]}}